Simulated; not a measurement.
{"formula": "AlV4S8", "space_group": "F-43m", "property": "relaxed structure and ground state", "method": {"name": "r²SCAN+D4", "program": "dft", "in_general": "The crystal is relaxed with density functional theory in a plane-wave PAW code, using r²SCAN+D4, with spin. That is r²SCAN, a meta-GGA functional, with the D4 correction for dispersion forces. DFT starts from a learned potential's guess (PET-MAD or PET-OMat) where that lies near the starting structure, and from the starting structure too where the guess goes far. A few collinear magnetic orders are tried wherever a moment survives, and the relaxation keeps the starting symmetry unless such an order lowers it. All this is at 0 K, for perfectly ordered crystals, without zero-point energy, spin–orbit coupling or a Hubbard U. D4 adds an attraction between pairs of atoms, whose strength goes by their elements, their numbers of neighbours and their estimated charges, and a term for triples. For many elements the pairs' strength can change abruptly with the number of neighbours, which put steps of up to 40 meV per atom in the energies of their measured crystals as we scaled the cells. Such steps turned up with Be, Na, Mg, K, Ca, Cr, Mn, Fe, Co, Ni, Rb, Sr, Tc, Ru, Pd, In, Sn, Cs, Ba, Eu, Re, Os, Tl and Pb, though seldom with some of them. Smaller ones, of up to about 7 meV per atom, also turned up with some of the other elements, most often Mo and W.", "caveats": ["The ground state's runs didn't search the filling of the open d or f shell, so a state of lower energy, perhaps with a gap, may have been missed."]}, "notes": ["The V ions lie on a symmetry axis with their d level partly filled, and no run started from a Jahn–Teller distortion that alternates from ion to ion. So r²SCAN+D4 could have missed a gap that needs such a distortion, or an order of the orbitals or charges."], "values": {"volume_Å3_per_atom": 17.32, "density_g_per_cm3": 3.59, "formation_energy_eV_per_atom": -1.232, "band_gap_eV": 0.0, "magnetic_order": "ferromagnetic", "net_spin_moment_μB_per_formula_unit": 5.0, "largest_atomic_spin_moment_μB": 1.15}, "structure": {"cell": {"a": 9.657}, "sites": [["Al", "4a", 0, 0, 0], ["V", "16e", 0.3939, 0.3939, 0.3939], ["S", "16e", 0.1347, 0.1347, 0.1347], ["S", "16e", 0.6291, 0.6291, 0.6291]], "relaxed_in": "r²SCAN+D4", "starting_structure": "a calculated one from the Materials Project", "before_relaxation": {"space_group": "F-43m", "cell": {"a": 9.713}, "sites": [["Al", "4a", 0, 0, 0], ["V", "16e", 0.3944, 0.3944, 0.3944], ["S", "16e", 0.1354, 0.1354, 0.1354], ["S", "16e", 0.6293, 0.6293, 0.6293]]}}, "notes_on_the_results": {"notes": ["Relaxed AlV₄S₈: space group F-43m, 13 atoms in the primitive cell, 17.32 Å³ per atom, 3.59 g/cm³", "Neighbours: Al has 4 S at 2.25 Å [AlS₄ tetrahedron]. V has 6 S (3 at 2.29 and 3 at 2.53 Å) and 3 V at 2.90 Å [VS₆ octahedron, uneven bonds, angles 77 to 101°]. S1 has 1 Al at 2.25 Å and 3 V at 2.53 Å. S2 has 3 V at 2.29 Å.", "Formation energy: −1.232 eV per atom, from fcc Al (space group Fm-3m), bcc V (space group Im-3m) and orthorhombic S₈ (space group Fddd).", "Magnetism: ferromagnetic, with a net moment of 5.00 μB per formula unit (μ₀M = 0.259 T). The moments within atomic spheres, whose radii are about 0.4 of each atom's shortest bond and so grow with it, are V 1.15, S1 −0.04, S2 −0.09 μB.", "This is the lowest state found from six collinear starts. On the structure relaxed from parallel spins, rougher runs with fewer k-points give the states these energies in meV per V, by the share of V–V pairs that are opposed: parallel, 0; none at 2.90 Å, 2/3 at 3.93 Å and 2/3 at 5.94 Å, +14.1; 2/3 at 2.90 Å, none at 3.93 Å and 2/3 at 5.94 Å, +88; 2/3 at 2.90 Å, 2/3 at 3.93 Å and 1/3 at 5.94 Å, +96. With each relaxed and with the full k-points, the best other state lies 12.8 meV per V higher. The list leaves out further states, from +96 up.", "Band gap (r²SCAN+D4): none, so it is a metal. The density of states at the Fermi level, averaged over about 0.1 eV, is 0.20 per eV per atom. Its spin polarisation is 100%, in favour of the minority spin. It is a half-metal: the majority spin has a gap of 1.11 eV, with the Fermi level 0.68 eV above the gap's lower edge."]}, "run_times": {"this_calculation": ["r²SCAN+D4 single point, 5 runs (13 atoms): from 7 s (5×5×5 k-mesh, spin-polarised, light settings) to 33 s (432 k-points, spin-polarised) on 4 vCPUs, summing to 78 s.", "r²SCAN+D4 single point, 4 runs (26 atoms, spin-polarised): from 16 s (216 k-points) to 51 s (108 k-points, light settings) on 16 vCPUs, summing to 1.9 min.", "r²SCAN+D4 relaxation, 3 runs (spin-polarised): from 7 s (13 atoms, 6×6×6 k-mesh, 5 steps) to 69 s (26 atoms, 96 k-points, 12 steps) on 16 vCPUs (AMD EPYC), summing to 90 s.", "r²SCAN+D4 single point (13 atoms, 5×5×5 k-mesh, spin-polarised, light settings): 44 s on 4 vCPUs (AMD EPYC).", "r²SCAN+D4 single point with band energies, 2 runs (13 atoms, 432 k-points, spin-polarised): 20 s (bands at 45 k-points) and 20 s (bands at 22 k-points) on 16 vCPUs.", "Together these used 73 vCPU-minutes."]}}